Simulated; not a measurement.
{"formula": "NaHF2", "space_group": "R-3m", "property": "Seebeck coefficient against doping and temperature", "of": {"carriers": "holes"}, "method": {"name": "Boltzmann equation at a constant relaxation time, on r²SCAN's bands with spin–orbit coupling", "program": "The DFT code and BoltzTraP2 26.3.1", "known_error": "In our only tests with gaps over 1 eV in r²SCAN, on three oxides and TiCoSb, whose gaps reach 2.2 eV, it fell short of all 14 measured coefficients, typically by a third."}, "notes": ["BoltzTraP2 interpolated the bands from 145 k-points that symmetry leaves distinct, and misses further points near the edges by about 2 meV.", "Each mass is that of one parabolic band with as many holes and the same conductivity or Seebeck coefficient.", "The values without an axis are for grains of all orientations side by side.", "While one sign of carrier conducts, the coefficient depends on how the relaxation time changes with energy, and not on its length. The second set of values has scattering in proportion to the density of states, which in doped crystals missed measurements by more, nearly always falling short, and sometimes had the wrong sign.", "Doping only moves the Fermi level in the static crystal's bands, which is crude at 10²¹ per cm³. Phonon drag and polarons are left out, and whether the crystal can be so doped or so heated isn't calculated.", "The remaining notes are on the crystal's structure and ground state.", "The gap of a halide in r²SCAN is typically 25 to 35% too narrow, by our tests."], "caution": "Some of these results are doubtful; see the notes after them.", "structure": {"cell": {"a": 3.427, "c": 13.712}, "sites": [["Na", "3a", 0, 0, 0], ["H", "3b", 0, 0, 0.5], ["F", "6c", 0, 0, 0.4172]], "relaxed_in": "r²SCAN", "starting_structure": "a measured one, of the deuterated compound, from the Crystallography Open Database"}, "values": {"net_doping_per_cm3": [1e+18, 1e+19, 1e+20, 1e+21], "seebeck_coefficient_microvolt_per_K": {"300 K": [838, 640, 444, 261], "600 K": [922, 724, 525, 328], "900 K": [960, 762, 563, 365]}, "seebeck_coefficient_with_scattering_by_density_of_states_microvolt_per_K": {"300 K": [700, 502, 308, 148], "600 K": [842, 644, 447, 256], "900 K": [915, 717, 518, 323]}, "seebeck_coefficient_by_axis_microvolt_per_K": {"a": {"300 K": [808, 610, 414, 237], "600 K": [915, 717, 519, 323], "900 K": [956, 758, 560, 362]}, "c": {"300 K": [860, 662, 465, 276], "600 K": [926, 728, 529, 331], "900 K": [962, 763, 565, 367]}}, "conductivity_over_relaxation_time_1e18_per_ohm_m_s": {"300 K": [0.0045, 0.045, 0.45, 4.6], "600 K": [0.0038, 0.038, 0.38, 3.8], "900 K": [0.0031, 0.031, 0.31, 3.0]}, "conductivity_over_relaxation_time_by_axis_1e18_per_ohm_m_s": {"a": {"300 K": [0.0028, 0.028, 0.28, 2.6], "600 K": [0.0021, 0.021, 0.21, 2.0], "900 K": [0.0016, 0.016, 0.16, 1.6]}, "c": {"300 K": [0.0078, 0.079, 0.79, 8.4], "600 K": [0.0073, 0.073, 0.73, 7.3], "900 K": [0.0059, 0.059, 0.59, 5.8]}}, "fermi_level_below_the_valence_band_top_eV": {"300 K": [-0.17, -0.11, -0.05, 0.02], "600 K": [-0.41, -0.29, -0.17, -0.05], "900 K": [-0.68, -0.51, -0.33, -0.15]}, "conductivity_mass_in_electron_masses": {"300 K": [6.3, 6.3, 6.3, 6.2], "600 K": [7.4, 7.4, 7.4, 7.5], "900 K": [9.2, 9.2, 9.2, 9.3]}, "seebeck_mass_in_electron_masses": {"300 K": [14, 14, 15, 16], "600 K": [14, 14, 14, 14], "900 K": [12, 12, 12, 12]}, "highest_power_factor_over_relaxation_time_1e10_W_per_m_K2_s": {"300 K": 31, "600 K": 41, "900 K": 40}, "doping_at_that_power_factor_per_cm3": {"300 K": 1e+21, "600 K": 1e+21, "900 K": 1e+21}, "seebeck_coefficient_at_that_power_factor_microvolt_per_K": {"300 K": 261, "600 K": 328, "900 K": 365}, "gap_of_these_bands_eV": 7.79}, "ground_state": {"method": "r²SCAN", "program": "dft", "energy_above_hull_meV_per_atom": 0, "magnetic_order": "none"}, "notes_on_the_results": {"notes": ["The holes are so heavy that they may hop rather than move in bands, which the calculation assumes.", "The bands have a gap of 7.79 eV, against a gap of 7.81 eV without spin–orbit coupling.", "Within 0.3 eV of their top, the valence bands have maxima at the zone-boundary point k = (0, 0, 1.5) (one valley), at the zone-boundary point k = (0, 0, 1.5) (one valley, 0.04 eV lower), at a point near k = (0.09, 0.09, 0) (one valley, 0.07 eV lower) and at a point near k = (0.03, 0, 0.33) (2 valleys, 0.24 eV lower). Here k is in the reciprocal axes of the conventional cell. Valleys with a barrier of under 15 meV between them count as one.", "The highest power factor is sought among the dopings of 10¹⁷ to 10²¹ per cm³ that give the coefficient the carriers' own sign, and leave the Fermi level within 0.5 eV of the gap. At 300, 600 and 900 K it is still rising at one of those limits."]}, "run_times": {"this_property": ["r²SCAN+SOC single point with band energies, 3 runs (4 atoms, 196 k-points): from 7 s (bands at 84 k-points) to 8 s (bands at 98 k-points) on 4 vCPUs, summing to 22 s.", "BoltzTraP2, band interpolation and Boltzmann transport (4 atoms, 6 bands, 145 irreducible k-points): 9 s on 4 vCPUs (AMD EPYC).", "BoltzTraP2, band interpolation and search for valleys (4 atoms, 6 bands, 145 irreducible k-points): 5 s on 4 vCPUs (AMD EPYC).", "Together these used 2.4 vCPU-minutes."]}}